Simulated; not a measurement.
{"formula": "TlSbB2O6", "space_group": "Cc", "property": "spin–orbit splittings at the band edges", "method": {"name": "r²SCAN with spin–orbit coupling", "program": "dft", "known_error": "In our tests on 11 semiconductors with no atom heavier than tellurium, r²SCAN's split-off energies were typically 5% under the measured ones (in Carrier and Wei, arXiv:cond-mat/0403409), while its gaps are usually too narrow, and its spin splittings have had only one test against measurement (Sakano et al., arXiv:1205.3005)."}, "notes": ["The bands, and so the gap, were made self-consistent with spin–orbit coupling, with no atom moved.", "Coordinates of k are in the reciprocal axes of the conventional cell.", "The remaining notes are on the crystal's structure and ground state.", "The gap in r²SCAN is typically 20 to 30% too narrow, by our tests."], "structure": {"cell": {"a": 11.625, "b": 7.185, "c": 7.426, "beta": 124.56}, "sites": [["Tl", "4a", 0, 0.0099, 0], ["Sb", "4a", 0.0933, 0.4857, 0.8306], ["B", "4a", 0.295, 0.1349, -0.0008], ["B", "4a", 0.3257, 0.2051, 0.5864], ["O", "4a", 0.0942, 0.4172, 0.0854], ["O", "4a", 0.1976, 0.2594, 0.8565], ["O", "4a", 0.2493, 0.0501, 0.4677], ["O", "4a", 0.2697, 0.3783, 0.5309], ["O", "4a", 0.4288, 0.1841, 0.1527], ["O", "4a", 0.4614, 0.1941, 0.7643]], "relaxed_in": "r²SCAN", "starting_structure": "a guess, made by putting other elements into another crystal's structure, and relaxing or resizing it with learned potentials"}, "values": {"r²SCAN_gap_without_the_coupling_eV": 3.81, "r²SCAN_gap_with_the_coupling_eV": 3.8, "valence_top_at": "Γ", "conduction_bottom_at": "near k = (0.01, 0.2, 0)", "valence_spin_splitting_meV": 0, "valence_spin_splitting_coefficient_α_eV_Å": "under 0.05", "conduction_spin_splitting_meV": 15, "conduction_spin_splitting_coefficient_α_eV_Å": "under 0.05"}, "ground_state": {"method": "r²SCAN", "program": "dft", "energy_above_hull_meV_per_atom": 2, "magnetic_order": "none"}, "notes_on_the_results": {"notes": ["Without the coupling, neither edge is a threefold level that lies clear of the other bands, so no split-off energy is given.", "Spins at the valence edge: the band's two branches lie within 1 meV of each other. Near Γ they have no splitting that is linear in k, or one with a coefficient under 0.05 eV Å. The fit gives about 0.014, which is too small to be resolved here.", "Spins at the conduction edge: the band's two branches lie 15 meV apart. The edge lies 0.172 Å⁻¹ from Γ, where time reversal makes them meet, and 7.6 meV lower than the band there. Near Γ they have no splitting that is linear in k, or one with a coefficient under 0.05 eV Å. The fit gives about 0.048, which is too small to be resolved here."]}, "run_times": {"this_property": ["r²SCAN+SOC single point with band energies (20 atoms, 45 k-points, with a search for the band edges over many further k-points): 2.2 min on 16 vCPUs (Intel Xeon)."]}}